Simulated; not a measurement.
{"formula": "Nb3V3Ir2", "space_group": "R32", "property": "optical response and colour of a metal", "method": {"name": "r²SCAN", "program": "dft", "known_error": "In our tests on 21 metals, its reflectance near 633 nm missed the measured one by 4 percentage points in the median, but by 19 to 28 in copper, TiN and AuAl₂, and in an earlier test by 38 in VN."}, "notes": ["The spectrum is that of independent particles, without local fields or spin–orbit coupling. The free electrons' damping isn't calculated, but taken as 0.1 eV. The transitions between bands are smeared by 0.1 eV, and their lifetimes, which would smooth peaks and dips, are left out.", "A reflectance is a flat surface's at normal incidence, and the colour is that of its mirror reflection in daylight. They and ε are means over polarisations. The film is free-standing and has that mean ε, and the sunlight is AM1.5G. The sphere is far smaller than the wavelength, and a value for a range is a mean over photon energy.", "The lowest plasmon is taken as the first energy at which ε₁ rises through zero with an ε₂ under 2, or under 5 if that zero is sharp. The strongest peak of energy loss can lie far higher. Over 8 eV ε₁ often grazes zero, so the plasmon can be many eV wide, and another zero could have counted. Its energy hasn't been tested against measurement."], "values": {"unscreened_plasma_energy_of_free_electrons_eV": 3.92, "polarisation_of_plasmon_and_onset": "none, as they are those of the mean ε", "lowest_plasmon_eV": 10.33, "interband_onset_eV": null, "reflectance_percent": {"450 nm": 63, "550 nm": 67, "633 nm": 66, "650 nm": 66}, "permittivity_at_633_nm": {"ε1": -5.0, "ε2": 41}, "interband_ε2": {"0.5 eV": 79, "0.75 eV": 87, "1 eV": 57, "1.25 eV": 45, "1.5 eV": 49, "2 eV": 40, "3 eV": 17, "5 eV": 14}, "plasmonic_quality_−ε1/ε2_at_633_nm": 0.12, "colour_CIELAB": {"L*": 85, "a*": -1, "b*": 4, "C*": 4}, "sunlight_absorbed_by_an_opaque_piece_percent": 34, "daylight_through_a_10_nm_film_percent": 11, "width_of_hyperbolic_range_eV": 0.0, "absorption_of_a_small_sphere_in_water_um2_per_um3": {"400 to 700 nm": 10, "700 to 1350 nm": 2.8}, "mean_interband_ε2_from_800_to_2500_nm": 63}, "structure": {"cell": {"a": 7.019, "c": 8.614}, "sites": [["Nb", "9d", 0.7472, 0, 0], ["V", "9e", 0.2463, 0, 0.5], ["Ir", "6c", 0, 0, 0.2539]], "relaxed_in": "r²SCAN", "starting_structure": "a calculated one from the Materials Project"}, "ground_state": {"method": "r²SCAN", "program": "dft", "energy_above_hull_meV_per_atom": 48, "magnetic_order": "none"}, "notes_on_the_results": {"notes": ["The mean ε₁ first rises through zero at 0.47 eV, but with an ε₂ of 92 that is too damped to count as a plasmon. The lowest zero that is sharp, or has little loss, is the plasmon at 10.33 eV.", "The mean ε₂ of the transitions between bands is already over 1 at 0.3 eV, the lowest energy that is looked at, so no onset is given. A clear window, in which it stays under 1 just above the plasmon, is looked for only where the plasmon lies under 5 eV.", "The absorption of a small sphere of it in water has no strong, clear peak between 0.5 and 5 eV, but rises to 36 μm² per μm³ by 5 eV. The sphere's plasmon needs ε₁ near −3.5 and a small ε₂.", "From 3.60 eV to 3.72 eV, ε₁ is negative for one polarisation and positive for another. But to count as hyperbolic it has to be larger in size than ε₂ in both, and no such range is 0.05 eV wide. Within that stretch it comes nearest at 3.68 eV, where ε is −1.0 + 17i across c and 0.28 + 18i along c."]}, "run_times": {"this_property": ["r²SCAN single point with independent-particle optics (8 atoms, 500 k-points, 135 bands, k·p interpolation between the k-points): 2.0 min on 4 vCPUs (AMD EPYC)."]}}